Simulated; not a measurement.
{"formula": "AgI", "space_group": "P4/nmm", "property": "Bader charges", "method": {"name": "r²SCAN+rVV10, with Bader's analysis of the density", "program": "our DFT code", "known_error": "In our tests on over 100 crystals, our DFT code's and VASP's mean charges of an element differed by 0.01 e in the median, and by about 0.3 e at most, in perchlorates, where our DFT code's match a calculation with all the electrons."}, "notes": ["A Bader charge is not an oxidation state: in a salt it's usually smaller, and in an alloy it also counts how the atoms share the space.", "Our own script averages the atoms' charges, and gives any maximum of the density on a bond between two like atoms of a non-metal or metalloid to those atoms.", "The values leave out spin–orbit coupling.", "The remaining notes are on the crystal's structure and ground state.", "r²SCAN+rVV10 puts Cu's and Ag's filled d levels too high, so such a compound's gap is typically 1 to 2 eV too narrow, and can close.", "With spin–orbit coupling a gap in r²SCAN+rVV10 is usually too narrow, so it needn't be nearer the real one than the gap without."], "values": {"mean_charges_e": {"Ag": 0.31, "I": -0.31}, "mean_basin_volumes_Å3": {"Ag": 21.5, "I": 40.7}}, "structure": {"origin_choice": 2, "cell": {"a": 4.394, "c": 6.44}, "sites": [["Ag", "2a", 0.75, 0.25, 0], ["I", "2c", 0.25, 0.25, 0.2912]], "relaxed_in": "r²SCAN+rVV10", "starting_structure": "a calculated one from the Materials Project"}, "ground_state": {"method": "r²SCAN+rVV10", "program": "our DFT code", "energy_above_hull_meV_per_atom": 0, "magnetic_order": "none"}, "run_times": {"this_property": ["Our DFT code, r²SCAN+rVV10 single point with Bader charges (4 atoms, 294 k-points): 8 s on 4 vCPUs (AMD EPYC)."]}}